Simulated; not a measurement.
{"formula": "HfTiPd", "space_group": "P4/nmm", "property": "orbital make-up of the electronic states", "method": {"name": "r²SCAN, with Löwdin's projections of the states", "program": "our DFT code", "known_error": "In our tests on 61 crystals, our DFT code and VASP agreed within 0.05 eV on a centre and 1 point on a share nine times in ten, but another choice of orbitals often changes a share by 10 to 60% of itself, and typically moves a centre by 0.1 eV, or by 0.3 for an early metal's d and 0.7 for a metal's p."}, "notes": ["Our DFT code projects the states on free atoms' orbitals, made orthogonal by Löwdin's method, and our own script averages over energy, so counts and shares are approximate.", "A shell's centre is the mean energy of the middle 80% of its filled states, over all its element's atoms, and its marks are the means around their 10% and 90% points. Its count includes its share of the bonds, so a formally empty shell has one too.", "Energies are from the Fermi level, and states are counted down to −12 eV, or −17 for Hf 5d and Ti 3d. A shell may have gaps between its marks, so its centre is a mean and needn't be a level. Weight in a distant band can pull a mark far out, and the centre too.", "Densities of states are of both spins, and are converged to about 5%, except beside narrow peaks and in dips. Those at the Fermi level are averaged over about 0.1 eV, so beside a steep edge they take in its tail.", "The rest of the states lies in shells that aren't named, such as most elements' outer s, or in no orbital, as between the atoms. Most metals' empty p shells aren't projected on, so their neighbours' counts and shares take in part of that weight.", "These states are calculated without spin–orbit coupling, which would split Hf 5d."], "values": {"filled_shells": {"Hf 5d": {"electrons_per_atom": 3.0, "centre_eV": -1.9, "lower_mark_eV": -4.6, "upper_mark_eV": -0.5}, "Ti 3d": {"electrons_per_atom": 2.9, "centre_eV": -1.46, "lower_mark_eV": -4.2, "upper_mark_eV": -0.3}, "Pd 4d": {"electrons_per_atom": 9.2, "centre_eV": -3.97, "lower_mark_eV": -4.9, "upper_mark_eV": -2.4}}, "states_at_the_fermi_level_per_eV_per_atom": 0.6, "mean_states_per_eV_per_atom_in_ranges_from_the_fermi_level": {"−1.5 to 0 eV": 1.03, "−0.3 to 0 eV": 0.68, "0 to 0.3 eV": 0.66, "0 to 1.5 eV": 1.03}, "shares_at_the_fermi_level_percent": {"Ti 3d": 39, "Hf 5d": 32, "Pd 4d": 12, "the rest": 18}, "states_at_the_fermi_level_per_eV_per_atom_of_its_element": {"Hf 5d": 0.57, "Ti 3d": 0.69, "Pd 4d": 0.21}}, "structure": {"origin_choice": 2, "cell": {"a": 3.182, "c": 10.43}, "sites": [["Hf", "2c", 0.25, 0.25, 0.0989], ["Ti", "2c", 0.25, 0.25, 0.4203], ["Pd", "2c", 0.25, 0.25, 0.7282]], "relaxed_in": "r²SCAN", "starting_structure": "a calculated one from the Open Quantum Materials Database"}, "ground_state": {"method": "r²SCAN", "program": "our DFT code", "energy_above_hull_meV_per_atom": 13, "magnetic_order": "none"}, "notes_on_the_results": {"notes": ["Within 1.5 eV of the Fermi level the density of states, per eV and atom and averaged over about 0.1 eV, is highest (2.22) at −0.85 eV. It stays above half of that from −1.08 to −0.68 eV. Within 1.5 eV of the Fermi level it is lowest (0.50) at +0.55 eV."]}, "run_times": {"this_property": ["Our DFT code, r²SCAN single point with density of states (6 atoms, 484 k-points, 3,087-point k-mesh for the density of states): 45 s on 4 vCPUs (AMD EPYC)."]}}